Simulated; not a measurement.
{"material": "amorphous SiO₂/largely crystalline HfO₂ with an oxide layer of 75% Dy and 25% La", "family": "dipole layers between amorphous silica and largely crystalline hafnia", "design": {"dopant": "La", "codopant": "Dy", "share": 75}, "added_cations_1e14_per_cm2": {"Dy": 5.44, "La": 1.81}, "method": "Learned potentials made this structure. NEP89 quenched the two films, and PET-MAD relaxed them, and then, with every mass set to 25 u, melted the middle of the stack at 5000 K, held it at 3200 K for 4.5 ps, cooled it to 1400 K in 9 ps and then to 100 K, and relaxed it. r²SCAN in our DFT code at 500 eV (PAW, Γ point, dipole correction) then relaxed it for up to 12 steps, towards 0.12 eV/Å. Atoms tagged 0 stayed where the potentials put them, and those tagged 2 moved as one body. The undoped stacks' and crystalline oxides' values were calculated beforehand in our DFT code, with the same PAW files. A threshold shift is the vacuum step of a blank, which is the same stack with a layer of HfO₂, less this stack's. The learned potential is poor for open 4f shells, so it melted Y in place of Dy, and only the DFT relaxation tells the two apart. There Dy is trivalent, with its 4f electrons held in the core, so their levels are left out of the gap.", "check_against_measurements": "This method missed its check: for six elements, differences between mean shifts were 0.32 V off, where 0.25 was allowed and predicting no change gives 0.44. That supports a large change's direction, and not its size. The other quantities are unchecked. Measured with Dy alone, in other stacks: about −0.25 V from a 1 nm cap, of which an unknown share reached the interface (Van Elshocht et al., Journal of Vacuum Science and Technology B 27, 209, 2009).", "limits": "There is no silicon channel, gate metal or fixed charge, and the layer was put at the interface by hand. The potentials have no explicit long-range electrostatics. PET-MAD's energies favour large dipoles more than r²SCAN's do, so it probably exaggerates differences between layers. The slab's free faces can set its gap. The melt's height is fixed by an assumed volume for each oxide, which the added thickness mostly repeats.", "note": "This is one small glass. Its step scatters from glass to glass by 0.6 to 1.2 V, depending on the layer, so only the mean of many is a prediction. A state's shares are as our DFT code divides it among the atoms, and another division would give other shares.", "caution": "Some of these results are doubtful; see the notes after them.", "zero_of_the_shifts": "The blank only adds HfO₂ to HfO₂, which should shift nothing, yet its vacuum step lies 0.26 ± 0.05 V from that of the stack with no layer, for an unknown cause. So the zero of these shifts is unsure by about that much, and those from the blank were mostly more negative than the measured ones.", "threshold_shift_of_all_cells_V": {"mean": -0.403, "standard_error": 0.076, "cells": 128, "mean_from_the_stack_with_no_layer": -0.138}, "r2SCAN": {"vacuum_step_hafnia_less_silica_eV": -1.922, "slab_gap_eV": 4.006, "highest_filled_state_shares": {"Si": 0.04, "O": 0.94, "Hf": 0.0, "Dy": 0.02, "La": 0.0}, "lowest_empty_state_shares": {"Si": 0.0, "O": 0.43, "Hf": 0.56, "Dy": 0.01, "La": 0.0}, "threshold_shift_V": -0.383, "largest_force_left_eV_per_angstrom": 0.537, "dopants": {"Dy": {"effective_coordination_number": 5.4, "oxygen_bond_angstrom": 2.305, "share_of_its_oxygens_on_Si": 0.71, "share_of_its_oxygens_on_Hf": 0.54}, "La": {"effective_coordination_number": 5.66, "oxygen_bond_angstrom": 2.463, "share_of_its_oxygens_on_Si": 0.71, "share_of_its_oxygens_on_Hf": 0.43}}, "Si_O_Si_bridges": 36, "oxygens_on_one_Si": 24, "O_O_bonds": 0}, "structure_from_the_learned_potentials": {"cell_angstrom": [10.5, 10.5, 29.0], "elements": "Si O Si Si Si O O Si O O Si O O O O O Si O Si O O O O Si O Si Si O O O O Si O O O Si Si Si O O O Si Si Si Si O Si O O O O O O Si O O Si O O O O O O O O O Si O O Si O O Hf Hf O O O O Hf O Hf O O O O O O O Hf O O O O Hf Hf O O O Hf Hf O O Hf Hf O O O Hf O O O O O O O Hf Hf O Hf O O O O O O O O Hf O Hf O Hf Hf O O Hf O Hf O Hf O Hf Hf O Dy Dy O O O La La Dy O O O O O Dy O O Dy Dy O O", "tags": "00010100000110000111010101100011010000111011011010101100001101001110101121222121112211121121222212212221221122112221221111221112121121122122111111111111111111111111", "positions_angstrom": [[4.517, 4.554, 6.045], [3.075, 4.313, 6.738], [4.161, 9.939, 6.062], [5.292, 9.829, 10.687], [8.043, 7.101, 6.127], [4.131, 0.361, 10.113], [4.951, 3.144, 5.388], [3.866, 0.668, 8.543], [1.1, 3.578, 8.405], [8.564, 9.489, 8.493], [5.426, 1.963, 6.405], [8.841, 0.233, 10.972], [0.77, 0.852, 11.79], [9.339, 2.092, 8.133], [1.422, 2.11, 6.297], [8.844, 5.83, 5.531], [1.598, 0.598, 6.878], [1.463, 4.885, 12.003], [4.853, 10.09, 13.611], [6.59, 9.975, 9.806], [9.036, 8.365, 6.189], [3.756, 5.88, 11.042], [6.899, 2.22, 6.971], [1.334, 4.057, 15.676], [2.257, 0.732, 8.356], [5.05, 6.742, 10.829], [8.147, 9.6, 10.041], [7.51, 6.721, 7.625], [4.508, 1.939, 7.759], [8.569, 0.456, 6.236], [2.14, 5.296, 15.034], [1.073, 6.44, 11.746], [5.689, 4.797, 7.152], [3.332, 9.585, 13.369], [2.621, 10.382, 5.842], [6.006, 6.187, 7.924], [9.541, 4.578, 6.246], [8.461, 1.982, 6.752], [4.587, 8.365, 10.621], [5.863, 6.245, 9.52], [1.3, 7.393, 10.466], [9.264, 9.726, 7.026], [0.539, 9.176, 16.897], [5.045, 2.638, 14.145], [1.624, 3.633, 6.852], [10.226, 9.064, 12.423], [9.124, 7.819, 12.256], [5.227, 0.574, 5.59], [8.272, 8.223, 10.914], [0.638, 4.596, 5.987], [3.736, 3.182, 13.445], [5.017, 7.252, 7.203], [9.974, 6.476, 12.08], [7.708, 3.77, 14.188], [9.304, 4.631, 7.88], [4.519, 5.859, 5.054], [5.155, 7.275, 5.576], [0.322, 10.137, 7.071], [5.598, 10.278, 12.184], [4.997, 1.012, 14.36], [6.736, 7.377, 5.193], [2.344, 3.524, 16.902], [4.384, 8.617, 5.155], [4.37, 9.854, 7.701], [9.017, 3.861, 13.324], [9.852, 3.444, 10.334], [9.873, 0.179, 12.258], [8.979, 3.137, 5.73], [1.97, 7.264, 12.911], [10.008, 3.449, 8.765], [6.068, 3.812, 17.966], [5.178, 3.067, 15.719], [3.659, 2.92, 22.426], [1.19, 0.815, 19.872], [8.902, 1.51, 21.941], [3.661, 1.548, 23.9], [1.912, 4.038, 22.124], [1.248, 10.361, 16.0], [0.16, 2.924, 22.422], [0.213, 2.647, 20.27], [5.423, 7.364, 19.545], [5.65, 9.337, 18.776], [5.407, 1.51, 21.94], [3.657, 6.808, 23.871], [7.081, 10.491, 16.952], [8.632, 2.16, 17.802], [7.174, 3.067, 20.398], [1.914, 9.295, 22.112], [5.525, 4.183, 19.829], [7.084, 7.625, 16.015], [7.159, 4.369, 23.945], [9.568, 9.838, 17.096], [3.656, 4.366, 23.946], [0.162, 8.178, 22.392], [5.407, 5.516, 23.51], [8.908, 4.035, 22.13], [9.777, 0.113, 19.644], [3.665, 9.604, 23.93], [8.912, 0.254, 23.518], [0.638, 3.944, 18.44], [5.407, 4.036, 22.134], [0.161, 4.369, 23.939], [7.162, 8.175, 22.396], [5.014, 0.745, 19.764], [0.158, 6.808, 23.864], [5.405, 6.763, 21.918], [5.698, 9.002, 14.452], [8.715, 1.986, 19.769], [5.416, 9.293, 22.115], [1.912, 6.768, 21.914], [6.846, 5.8, 19.823], [7.391, 8.222, 20.217], [7.156, 1.55, 23.902], [0.164, 9.606, 23.93], [0.161, 1.549, 23.891], [8.118, 9.597, 18.633], [3.663, 8.176, 22.394], [7.156, 6.809, 23.873], [5.645, 8.976, 16.679], [5.014, 7.225, 17.569], [8.776, 7.529, 18.105], [7.39, 5.266, 14.854], [8.903, 6.765, 21.915], [7.166, 9.605, 23.936], [1.105, 1.755, 18.149], [3.061, 0.29, 19.366], [0.822, 2.789, 14.815], [1.911, 5.516, 23.503], [0.051, 7.69, 20.323], [7.157, 2.922, 22.427], [1.396, 8.795, 18.247], [8.746, 6.491, 19.815], [8.909, 5.516, 23.505], [1.659, 5.573, 18.794], [7.18, 0.622, 19.668], [5.414, 0.254, 23.519], [1.915, 1.512, 21.939], [6.407, 7.025, 14.15], [8.912, 9.293, 22.113], [1.915, 0.254, 23.516], [4.976, 1.375, 17.9], [1.851, 7.323, 19.623], [6.684, 2.146, 16.982], [0.503, 7.841, 15.935], [2.942, 0.996, 17.025], [2.592, 8.055, 14.887], [7.893, 2.64, 15.389], [3.781, 9.514, 16.267], [3.626, 8.072, 20.29], [2.085, 9.279, 11.301], [4.274, 5.094, 16.808], [3.412, 5.253, 13.052], [5.902, 6.715, 12.222], [4.448, 6.544, 14.744], [4.266, 5.601, 19.336], [9.388, 0.827, 13.629], [8.311, 7.667, 13.63], [9.806, 1.318, 15.697], [4.145, 2.701, 20.236], [0.011, 4.587, 16.573], [0.166, 3.128, 12.257], [9.034, 6.69, 16.038], [6.357, 3.257, 13.392], [9.493, 4.748, 19.187]]}, "structure_after_r2SCAN": {"cell_angstrom": [10.5, 10.5, 29.0], "elements": "Si O Si Si Si O O Si O O Si O O O O O Si O Si O O O O Si O Si Si O O O O Si O O O Si Si Si O O O Si Si Si Si O Si O O O O O O Si O O Si O O O O O O O O O Si O O Si O O Hf Hf O O O O Hf O Hf O O O O O O O Hf O O O O Hf Hf O O O Hf Hf O O Hf Hf O O O Hf O O O O O O O Hf Hf O Hf O O O O O O O O Hf O Hf O Hf Hf O O Hf O Hf O Hf O Hf Hf O Dy Dy O O O La La Dy O O O O O Dy O O Dy Dy O O", "tags": "00010100000110000111010101100011010000111011011010101100001101001110101121222121112211121121222212212221221122112221221111221112121121122122111111111111111111111111", "positions_angstrom": [[4.517, 4.554, 6.045], [3.075, 4.313, 6.738], [4.161, 9.939, 6.062], [5.172, 9.725, 10.55], [8.043, 7.101, 6.127], [4.064, 0.377, 10.12], [4.951, 3.144, 5.388], [3.866, 0.668, 8.543], [1.1, 3.578, 8.405], [8.564, 9.489, 8.493], [5.426, 1.963, 6.405], [8.629, 0.342, 10.863], [0.585, 0.949, 11.619], [9.339, 2.092, 8.133], [1.422, 2.11, 6.297], [8.844, 5.83, 5.531], [1.598, 0.598, 6.878], [1.072, 5.105, 11.937], [4.57, 10.243, 13.352], [6.438, 9.942, 9.624], [9.036, 8.365, 6.189], [3.525, 5.869, 10.827], [6.899, 2.22, 6.971], [0.807, 4.546, 15.544], [2.257, 0.732, 8.356], [4.832, 6.73, 10.702], [7.99, 9.648, 9.982], [7.51, 6.721, 7.625], [4.508, 1.939, 7.759], [8.569, 0.456, 6.236], [1.658, 5.747, 14.892], [0.674, 6.653, 11.711], [5.689, 4.797, 7.152], [3.052, 9.777, 13.079], [2.621, 10.382, 5.842], [6.006, 6.187, 7.924], [9.541, 4.578, 6.246], [8.461, 1.982, 6.752], [4.38, 8.325, 10.378], [5.811, 6.216, 9.517], [0.728, 7.592, 10.405], [9.264, 9.726, 7.026], [0.099, 9.592, 16.662], [4.432, 2.851, 13.989], [1.624, 3.633, 6.852], [9.904, 9.318, 12.56], [8.815, 8.08, 12.388], [5.227, 0.574, 5.59], [8.045, 8.346, 10.975], [0.638, 4.596, 5.987], [3.037, 3.354, 13.428], [5.017, 7.252, 7.203], [9.674, 6.731, 12.361], [7.145, 4.08, 14.032], [9.304, 4.631, 7.88], [4.519, 5.859, 5.054], [5.155, 7.275, 5.576], [0.322, 10.137, 7.071], [5.567, 9.994, 12.068], [4.777, 1.276, 13.761], [6.736, 7.377, 5.193], [1.788, 3.987, 16.767], [4.384, 8.617, 5.155], [4.37, 9.854, 7.701], [8.385, 4.075, 13.078], [9.743, 3.499, 10.31], [9.662, 0.406, 12.138], [8.979, 3.137, 5.73], [1.76, 7.476, 12.688], [10.008, 3.449, 8.765], [5.525, 4.092, 17.732], [4.444, 2.969, 15.631], [3.09, 3.225, 22.243], [0.695, 1.163, 19.664], [8.333, 1.814, 21.758], [3.092, 1.853, 23.718], [1.343, 4.343, 21.941], [0.754, 10.861, 15.867], [-0.409, 3.228, 22.239], [-0.341, 2.986, 20.091], [4.832, 7.631, 19.384], [5.011, 9.622, 18.68], [4.839, 1.814, 21.757], [3.088, 7.113, 23.689], [6.554, 10.746, 16.848], [8.128, 2.449, 17.606], [6.607, 3.338, 20.211], [1.345, 9.6, 21.929], [4.963, 4.43, 19.615], [6.524, 7.838, 16.025], [6.591, 4.673, 23.762], [9.072, 10.149, 16.826], [3.087, 4.671, 23.764], [-0.406, 8.483, 22.21], [4.839, 5.821, 23.327], [8.339, 4.34, 21.947], [9.286, 0.444, 19.42], [3.096, 9.909, 23.748], [8.343, 0.558, 23.335], [0.09, 4.321, 18.302], [4.838, 4.341, 21.952], [-0.407, 4.673, 23.756], [6.593, 8.48, 22.214], [4.513, 0.944, 19.644], [-0.41, 7.113, 23.681], [4.836, 7.068, 21.735], [5.232, 9.23, 14.434], [8.178, 2.3, 19.591], [4.848, 9.598, 21.932], [1.343, 7.073, 21.731], [6.277, 6.085, 19.63], [6.837, 8.51, 20.022], [6.588, 1.855, 23.719], [-0.405, 9.91, 23.748], [-0.408, 1.854, 23.709], [7.713, 9.894, 18.441], [3.095, 8.48, 22.211], [6.588, 7.113, 23.69], [5.072, 9.279, 16.585], [4.278, 7.578, 17.407], [8.342, 7.868, 17.965], [6.988, 5.558, 14.785], [8.335, 7.069, 21.732], [6.597, 9.91, 23.753], [0.65, 2.159, 17.988], [2.546, 0.603, 19.232], [0.262, 3.266, 14.722], [1.342, 5.821, 23.32], [-0.526, 8.043, 20.154], [6.588, 3.227, 22.245], [0.855, 9.21, 18.071], [8.169, 6.798, 19.646], [8.34, 5.821, 23.322], [1.076, 5.952, 18.687], [6.698, 0.884, 19.491], [4.846, 0.559, 23.336], [1.346, 1.816, 21.756], [5.971, 7.271, 14.102], [8.343, 9.598, 21.93], [1.346, 0.559, 23.334], [4.502, 1.668, 17.847], [1.264, 7.718, 19.436], [6.165, 2.372, 16.836], [0.134, 8.259, 15.706], [2.512, 1.457, 16.827], [2.223, 8.285, 14.67], [7.269, 2.868, 15.168], [3.288, 9.962, 16.047], [3.056, 8.353, 20.131], [1.793, 9.461, 11.043], [3.782, 5.4, 16.623], [3.077, 5.439, 12.864], [5.534, 6.795, 12.181], [4.025, 6.761, 14.596], [3.728, 5.86, 19.123], [9.18, 1.323, 13.371], [7.915, 7.988, 13.721], [9.327, 1.703, 15.531], [3.546, 3.035, 20.092], [-0.511, 5.08, 16.428], [-0.252, 3.33, 12.335], [8.598, 7.087, 15.897], [5.614, 3.854, 13.39], [8.9, 5.048, 19.006]]}, "notes_on_the_results": {"known_limit": "Where our DFT code holds a lanthanide's 4f shell in the core, it uses pslibrary's PAW files with an added f projector. That projector was set by agreement with VASP, so a repeat in VASP isn't wholly independent. "}, "run_times": ["melt and quench of 2 cells with the learned potential PET-MAD, 64 runs (164 atoms): 2,496 to 7,906 s each on 4 vCPUs (AMD EPYC, Intel Xeon).", "r²SCAN relaxation in our DFT code, 128 runs (164 atoms): 144 to 1,318 s each on 16 vCPUs (AMD EPYC, Intel Xeon).", "HSE06 single point in our DFT code, 4 runs (164 atoms): 440 to 667 s each on 16 vCPUs (AMD EPYC)."]}